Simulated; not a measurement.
{"formula": "Ba2MgF6", "space_group": "P-3m1", "property": "elastic stiffness", "method": {"name": "r²SCAN, from the stresses under strains of about 1% with the atoms relaxed, at 0 K", "program": "dft", "known_error": "In our tests of r²SCAN on semiconductors and insulators without moments, the bulk modulus was typically 6% from the measured one (167 crystals), and the shear modulus 4%, mostly too high (57)."}, "notes": ["The constants are the independent ones, in Voigt's notation, with x along a and y in the plane of a and b.", "The first three moduli are a polycrystal's, as Hill's means of Reuss's and Voigt's bounds, and they give the sound speeds and the Debye temperature. The hydrostatic bulk modulus is a single crystal's, in the limit of zero pressure. The minimum conductivity is Cahill's estimate of what vibrations alone would carry in the same solid fully disordered, at high temperature, and isn't the crystal's.", "An elastically stable crystal can still have unstable vibrations.", "The remaining notes are on the crystal's structure and ground state.", "The gap of a halide in r²SCAN is typically 25 to 35% too narrow, by our tests."], "structure": {"cell": {"a": 5.747, "c": 4.491}, "sites": [["Ba", "2d", "1/3", "2/3", 0.2716], ["Mg", "1a", 0, 0, 0], ["F", "6i", 0.1696, 0.8304, 0.7684]], "relaxed_in": "r²SCAN", "starting_structure": "a calculated one from the Open Quantum Materials Database"}, "values": {"bulk_modulus_GPa": 79.4, "shear_modulus_GPa": 39.4, "young_modulus_GPa": 101, "poisson_ratio": 0.29, "elastically_stable": true, "elastic_constants_GPa": {"C11": 133, "C12": 47.0, "C13": 56.9, "C33": 126, "C44": 39.7, "C14": -7.0}, "density_g_per_cm3": 5.34, "hydrostatic_bulk_modulus_GPa": 79.4, "bulk_modulus_bounds_GPa": [79.4, 79.4], "shear_modulus_bounds_GPa": [38.8, 40.0], "universal_anisotropy_index": 0.15, "bulk_over_shear_modulus": 2.01, "young_moduli_along_x_y_z_GPa": [102, 102, 90.4], "linear_compressibilities_along_x_y_z_per_TPa": [4.26, 4.26, 4.08], "longitudinal_sound_speed_km_per_s": 4.97, "transverse_sound_speed_km_per_s": 2.72, "mean_sound_speed_km_per_s": 3.03, "debye_temperature_K": 372, "minimum_lattice_thermal_conductivity_W_per_m_K": 0.98}, "ground_state": {"method": "r²SCAN", "program": "dft", "energy_above_hull_meV_per_atom": 7, "magnetic_order": "none"}, "run_times": {"this_property": ["r²SCAN relaxation in a fixed cell for the elastic constants, 4 runs (9 atoms, 175 k-points, 4 steps): 8 to 11 s each on 16 vCPUs (AMD EPYC), summing to 36 s.", "r²SCAN relaxation in a fixed cell for the elastic constants (9 atoms, 175 k-points, 1 step): 7 s on 4 vCPUs (AMD EPYC).", "Together these used 10 vCPU-minutes."]}}